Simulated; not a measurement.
{"formula": "C6H12CaO12S2", "space_group": "P-1", "property": "orbital make-up of the electronic states", "method": {"name": "r²SCAN+rVV10, with Löwdin's projections of the states", "program": "our DFT code", "known_error": "In our tests on 61 crystals, our DFT code and VASP agreed within 0.05 eV on a centre and 1 point on a share nine times in ten, but another choice of orbitals often changes a share by 10 to 60% of itself, and typically moves a centre by 0.1 eV, or by 0.3 for an early metal's d and 0.7 for a metal's p."}, "notes": ["Our DFT code projects the states on free atoms' orbitals, made orthogonal by Löwdin's method, and our own script averages over energy, so counts and shares are approximate.", "A shell's centre is the mean energy of the middle 80% of its filled states, over all its element's atoms, and its marks are the means around their 10% and 90% points. Its count includes its share of the bonds, so a formally empty shell has one too.", "Energies are from the valence-band top, and states are counted down to −12 eV. A shell may have gaps between its marks, so its centre is a mean and needn't be a level. Weight in a distant band can pull a mark far out, and the centre too.", "The shares of the highest filled and the lowest empty state are means over any states that are degenerate with them. Those within 0.3 eV can differ, since a flatter band nearby can outweigh that state.", "The rest of the states lies in shells that aren't named, such as most elements' outer s, or in no orbital, as between the atoms. Most metals' empty p shells aren't projected on, so their neighbours' counts and shares take in part of that weight.", "The empty d shell of Ca is projected on for the shares, and not for the counts.", "The d shell of Ca is wide enough to take in part of the neighbours' states, so its weight in the filled states can be too high.", "The remaining notes are on the crystal's structure and ground state.", "The gap in r²SCAN+rVV10 is typically 20 to 30% too narrow, by our tests."], "caution": "Some of these results are doubtful; see the notes after them.", "values": {"filled_shells": {"H 1s": {"electrons_per_atom": 0.4, "centre_eV": -7.17, "lower_mark_eV": -9.6, "upper_mark_eV": -4.2}, "C 2p": {"electrons_per_atom": 2.8, "centre_eV": -5.01, "lower_mark_eV": -10.1, "upper_mark_eV": -0.5}, "O 2p": {"electrons_per_atom": 4.9, "centre_eV": -4.07, "lower_mark_eV": -8.1, "upper_mark_eV": -1.6}, "S 3p": {"electrons_per_atom": 1.5, "centre_eV": -7.17, "lower_mark_eV": -10.6, "upper_mark_eV": -4.8}}, "shares_within_0.3_eV_of_the_valence_band_top_percent": {"C 2p": 64, "O 2p": 34, "the rest": 1}, "shares_within_0.3_eV_of_the_conduction_band_bottom_percent": {"C 2p": 79, "O 2p": 9, "S 3p": 3, "Ca 3d": 1, "H 1s": 1, "the rest": 8}, "shares_of_the_highest_filled_state_percent": {"C 2p": 64, "O 2p": 34, "the rest": 1}, "shares_of_the_lowest_empty_state_percent": {"C 2p": 84, "O 2p": 4, "H 1s": 1, "S 3p": 1, "Ca 3d": 1, "the rest": 9}}, "structure": {"cell": {"a": 8.168, "b": 8.585, "c": 10.957, "alpha": 84.34, "beta": 62.83, "gamma": 87.56}, "sites": [["Ca", "2i", 0.2397, -0.0282, -0.01], ["H", "2i", 0.0872, 0.2673, 0.928], ["H", "2i", 0.0694, 0.5408, 0.3822], ["H", "2i", 0.0975, 0.1604, 0.8178], ["H", "2i", 0.1468, 0.5375, -0.12], ["H", "2i", 0.0657, 0.5305, 0.661], ["H", "2i", 0.1287, 0.2843, 0.6158], ["H", "2i", 0.3141, 0.4347, 0.8581], ["H", "2i", 0.2807, 0.2682, 0.3772], ["H", "2i", 0.2434, 0.4095, 0.0818], ["H", "2i", 0.2713, 0.694, 0.4874], ["H", "2i", 0.3355, 0.4647, 0.1695], ["H", "2i", 0.3655, 0.2095, 0.1521], ["C", "2i", 0.2148, 0.0812, 0.5376], ["C", "2i", 0.215, 0.918, 0.5688], ["C", "2i", 0.2747, 0.1425, 0.4013], ["C", "2i", 0.2717, 0.8194, 0.4643], ["C", "2i", 0.335, 0.0432, 0.2962], ["C", "2i", 0.329, 0.8805, 0.3293], ["O", "2i", -0.0534, 0.8376, 0.0828], ["O", "2i", 0.047, 0.1011, 0.1825], ["O", "2i", 0.0571, 0.4557, 0.6022], ["O", "2i", 0.1608, 0.1747, 0.64], ["O", "2i", 0.1868, 0.4501, 0.9238], ["O", "2i", 0.1405, 0.6671, 0.737], ["O", "2i", 0.2667, 0.8875, 0.7875], ["O", "2i", 0.2848, 0.3751, 0.1502], ["O", "2i", 0.412, 0.196, 0.9014], ["O", "2i", 0.2749, 0.7735, 0.1356], ["O", "2i", 0.4062, 0.097, 0.1619], ["O", "2i", 0.3968, 0.596, 0.2603], ["S", "2i", 0.138, 0.8372, 0.7396], ["S", "2i", 0.4006, 0.7555, 0.198]], "relaxed_in": "r²SCAN+rVV10", "starting_structure": "a measured one from the Crystallography Open Database"}, "ground_state": {"method": "r²SCAN+rVV10", "program": "our DFT code", "energy_above_hull_meV_per_atom": 119, "magnetic_order": "none"}, "notes_on_the_results": {"notes": ["What a shell has below the lowest energy that is counted, as in the 2s bands of N, O and F, is left out, so its count can be short. That limit may run through a band here, so the marks and centres of C 2p and S 3p may depend on it.", "The remaining notes are on the crystal's structure and ground state.", "The crystal's relaxation moved far from the starting structure.", "Started from a learned potential's guess instead, DFT relaxes the crystal into another form, with space group P-1 and 10.09 Å³ per atom, which is 4 meV per atom lower."]}, "run_times": {"this_property": ["Our DFT code, r²SCAN+rVV10 single point with density of states, 2 runs (66 atoms, 36 k-points, 294-point k-mesh for the density of states): 3.0 to 3.4 min each on 16 vCPUs (AMD EPYC).", "Of these, the runs added for the analysis of the shells (methods run: r²SCAN+rVV10) used 47 vCPU-minutes.", "Of these, the runs added for the analysis of the band edges (methods run: r²SCAN+rVV10) used 54 vCPU-minutes.", "A calculation may also rest on runs that weren't added for it."]}}